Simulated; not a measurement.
{"formula": "Pb2As3O6Cl", "space_group": "Pnma", "property": "spin–orbit splittings at the band edges", "method": {"name": "r²SCAN with spin–orbit coupling", "program": "dft", "known_error": "In our tests on 11 semiconductors with no atom heavier than tellurium, r²SCAN's split-off energies were typically 5% under the measured ones (in Carrier and Wei, arXiv:cond-mat/0403409), while its gaps are usually too narrow, and its spin splittings have had only one test against measurement (Sakano et al., arXiv:1205.3005)."}, "notes": ["The bands, and so the gap, were made self-consistent with spin–orbit coupling, with no atom moved.", "The crystal has an inversion, which with time reversal keeps every level twofold, so no band's spins are split.", "Coordinates of k are in the reciprocal axes of the conventional cell.", "The remaining notes are on the crystal's structure and ground state.", "The gap in r²SCAN+rVV10 is typically 20 to 30% too narrow, by our tests.", "With spin–orbit coupling a gap in r²SCAN+rVV10 is usually too narrow, so it needn't be nearer the real one than the gap without."], "caution": "The crystal's structure or ground state is in some doubt; see the notes after the results.", "structure": {"cell": {"a": 19.363, "b": 5.364, "c": 8.104}, "sites": [["Pb", "4c", 0.0583, 0.25, 0.1083], ["Pb", "4c", 0.358, 0.25, 0.3295], ["As", "4c", 0.0425, 0.25, 0.6769], ["As", "4c", 0.1794, 0.25, 0.4573], ["As", "4c", 0.3317, 0.25, 0.7527], ["O", "4c", 0.138, 0.25, 0.6526], ["O", "4c", 0.3952, 0.25, 0.6], ["O", "8d", 0.0448, 0.0081, 0.8233], ["O", "8d", 0.127, 0.0018, 0.3724], ["Cl", "4c", 0.2147, 0.25, 0.0431]], "relaxed_in": "r²SCAN+rVV10", "starting_structure": "a measured one from the Crystallography Open Database"}, "values": {"r²SCAN_gap_without_the_coupling_eV": 3.86, "r²SCAN_gap_with_the_coupling_eV": 3.55, "valence_top_at": "near k = (0, 0, 0.17)", "conduction_bottom_at": "near k = (0, 0, 0.42)", "valence_spin_splitting_meV": 0, "valence_spin_splitting_coefficient_α_eV_Å": 0, "conduction_spin_splitting_meV": 0, "conduction_spin_splitting_coefficient_α_eV_Å": 0}, "ground_state": {"method": "r²SCAN+rVV10", "program": "dft", "energy_above_hull_meV_per_atom": 0, "magnetic_order": "none"}, "notes_on_the_results": {"notes": ["Without the coupling, neither edge is a threefold level that lies clear of the other bands, so no split-off energy is given.", "The remaining notes are on the crystal's structure and ground state.", "The ground state's band edges weren't searched for again with spin–orbit coupling, so its gap with that may be too wide."]}, "run_times": {"this_property": ["r²SCAN single point (48 atoms, 12 k-points): 24 s on 4 vCPUs (AMD EPYC).", "r²SCAN single point (48 atoms, 48 k-points): 20 s on 16 vCPUs (AMD EPYC).", "r²SCAN single point with band energies, 3 runs (48 atoms, 12 k-points): from 24 s (bands at 23 k-points) to 56 s (bands at 44 k-points) on 16 vCPUs (AMD EPYC), summing to 1.8 min.", "r²SCAN+SOC single point with band energies (48 atoms, 12 k-points, with a search for the band edges over many further k-points): 63 s on 16 vCPUs (AMD EPYC).", "Together these used 53 vCPU-minutes."]}}